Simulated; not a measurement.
{"title": "A matched pair for the selective deposition of Ru: Ru(tmm)(CO)₃, with aniline as the inhibitor, on Ru(0001) and on H-terminated cristobalite", "precursor": "Ru(tmm)(CO)₃ [tricarbonyl(trimethylenemethane)ruthenium]", "inhibitor": "aniline", "co-reactant": "H₂ [hydrogen]", "series": ["Selective deposition: Ru(tmm)(CO)₃ [tricarbonyl(trimethylenemethane)ruthenium], after aniline, on two surfaces. The first is bare Ru(0001), and the second is each member in turn"], "method": "Plane-wave PAW DFT, on periodic slabs. Learned potentials quenched any glass and proposed the poses and paths, and r²SCAN+rVV10 refined the lowest, so it gives the structures, bond lengths and charges. The other functionals' energies are single points on those structures, with hybrids only where the slab has a gap. A lower pose or path may exist, and only a few sorts of first reaction were searched. On a layer those were up to three sorts at what is left of the surface, and one attack on the inhibitor.", "known_errors": "Such calculations failed our test of whether they predict a measured selectivity. A kinetic rule, which we fixed beforehand, turned their energies into a call of growth on one surface, on the other, or with no selectivity. It was right for 22 of 50 published cases (44%), where always saying “no selectivity” is right for 25. Of the 25 selective cases it got 6 and had 3 backwards, and it called 9 of the other 25 selective. Where all the functionals agreed it was right for 19 of 38. On 24 further cases it got 11, as does that same guess. This tests the slabs, the energies and that rule together, and says nothing of any one energy's accuracy. The simpler comparisons of rates that are given here weren't tested themselves, and neither they nor the methods' agreement should be read as a forecast of whether or where a film grows. Each surface is one small, ideal patch, which is taken to stay as it is. A rate is that of the most reactive site that was found, however scarce, so a face with few such sites can seem as reactive as one with many. Steps, grain boundaries, dirt, later reactions, the precursor's decomposition in the gas and the growth of nuclei are left out, so a ratio of first steps' rates isn't a film's selectivity. This method's transition states missed our check against measurements: r²SCAN+rVV10 put 18 of 19, mostly of small molecules on silicon and metals, lower against the gas than experiments do, and was off by 0.38 eV on average (76% of their mean size, or 3.7 decades in a rate at 250 °C), and rev-vdW-DF2 by 0.30 eV (59%). A second check judged r²SCAN+rVV10's mean errors by pass marks that we fixed beforehand. Its measurements are mostly of small molecules, and its desorptions mostly of weakly bound ones, near 200 K. The 55 free-energy barriers to desorption from metals were 22% off, mostly too high, which passes, but is no better than guessing one value for all (rev-vdW-DF2 was 30% off, mostly too low, and misses). Without Au and Ag r²SCAN+rVV10's error is 32%, which would miss. The 31 on bare oxides and graphite were 18% off, which passes (rev-vdW-DF2 was 29% off, and misses). The 20 prefactors of desorption were 1.5 decades off, mostly too high, which only just passes, but is no better than guessing one value for all. The 16 free-energy barriers to a first reaction on metals were 26% off, mostly too low, which misses (rev-vdW-DF2 was 26% off, mostly too low, and misses). The 14 free-energy barriers to a layer's decomposition on metals were 51% off, mostly too high, which misses, and is no better than guessing one value for all (rev-vdW-DF2 was 50% off, and misses). The worst was four times too high, in a perfect layer that left its fragments no free site, and 3 more layers gave no value. The 10 chances that a precursor reacts at a collision were 4.2 decades off, too high in 8, which misses, and is no better than guessing one value for all (rev-vdW-DF2 was 4.0 decades off, too high in 8, and misses). About half of those references are our estimates from the dose that saturates a face, whereas the calculation is for its best site. The 12 chances that H₂ or CH₄ reacts at a collision with a metal were 1.6 decades off, too high in 12, which passes (rev-vdW-DF2 was 1.0 decades off, too high in 10, and passes). The 43 full layers' densities were 27% off, which misses. On metals the outcome was right for 42 of 43 molecules that react on heating, and 18 of 27 that leave whole, which misses. Another 5 of its slowest cases hadn't ended. No rate was checked for a precursor of Mo, Ru or Hf, on a native oxide, or for any precursor on a layer.", "definitions": "Energies are electronic ones, in eV, with no zero-point term. A binding energy, a top and a reaction energy count from the surface and the molecule apart, and are negative where they lie lower. A reaction's top is its highest saddle, or what stands in for one, and its products may lie higher still. Its barrier is that top above the whole molecule's bound state, as it's given. No barrier was searched between that state and the gas or a path's start, so the desorption barrier is taken as the binding's size. A reaction's values are those of the site where its path was followed, and its product may lie lower at another. A table of the fastest reaction's rates takes each method's own fastest at each temperature. But on a layer each reaction's way in from the gas was followed too, and gives the top where it's the harder step. A layer's loss counts from the intact layer, with any co-reactant apart. It's that of one of the better-held molecules, so a weaker one may go sooner, and the last ones later. A method that has no value for it is given r²SCAN+rVV10's in the fates. Those and the uptakes are a freshly dosed layer's, before any co-reactant. A star marks what is bound to the surface, and ·H a molecule or ligand that has taken up a hydrogen.", "rates": {"about": "Rates are by transition-state theory, from each named method's energies on r²SCAN+rVV10's structures, with a value for each temperature. The spread is the range of the methods' logarithms. rev-vdW-DF2 and optB88-vdW are close kin, so their agreement shows little. Gases are ideal, with their translation, rigid rotation, symmetry number and spin. Calculated vibrations are r²SCAN+rVV10's harmonic ones, of the whole molecule and of the surface's light atoms that it engages. A small imaginary one counts as real, and any under 50 cm⁻¹ is raised to that. Estimated vibrations come from a rule of ours, which turns a gas's rigid motions into soft vibrations and is fitted to calculated ones, so their prefactors are only typical ones. On 919 calculated states, most of them outside that fit, it misses the free energy's thermal part by 12% on average (about 13-fold in a rate at 280 °C), and by far more with bulky ligands, so it's shifted to match a like calculated state where there is one. For a bulky precursor that is bonded or reacting on an insulator's layer, that shift instead comes from fits of ours to how tightly its structure is held, made on about 4,000 calculated states. With each face left out in turn, they miss those states' thermal part by 5% on average (about threefold in a rate at 250 °C). They're less sure in the most crowded states, and at a top that is no saddle. On a conductor's layer the same fits are used, and are less sure, since they were made on insulators. They're corrected there by half of their mean miss on the clean face, for that precursor or else for others. Every site is taken to cover 0.2 nm², to match the calculated one, to ignore its neighbours and to trap each molecule that strikes it while it's empty. Desorption follows from that by detailed balance. “At once” marks a constant over kT/h, about 10¹³ s⁻¹, where this theory fails and no spread is given. A reaction's rate is how fast an unreacted site is converted for good, if that were its only reaction. A product can fall back until its by-product leaves, or until a further step uses it up, which is assumed to take a second. Only the time that a site spends unreacted is counted, so a rate can exceed that step's. A layer's group that leaves as a molecule counts as lost only once it's in the gas. An H atom that splits off an arriving molecule on a metal is assumed not to return. The rate includes the wait for a molecule, so it can't exceed the collisions, and methods that all reach that limit may still differ on the barrier. Tunnelling, other conformers and a weakly bound molecule's free gliding are left out, so the spread isn't the whole error. These are single steps on an ideal face, and not rates of growth.", "celsius": [150, 250, 350], "pressures_Pa": {"precursor": 10, "inhibitor": 100, "co-reactant": 100}}, "surfaces": {"Ru(0001)": {"is": "bare Ru(0001)", "work_function_eV": {"r²SCAN+rVV10": 5.15}}, "H-terminated cristobalite": {"is": "α-cristobalite SiO₂(101) with 4.9 Si–H per nm²", "slab's_band_edges_from_the_vacuum_eV": {"r²SCAN+rVV10": {"highest_filled": -8.14, "lowest_empty": -0.74}, "HSE06-D3(BJ)": {"highest_filled": -8.93, "lowest_empty": -0.38}}}}, "precursor_on_the_clean_surfaces": {"Ru(0001)": {"cell": "1.01 nm², 64 atoms before the gas, 3×3 k-points and 540 eV", "doubts": ["Some of these results are doubtful; see the notes after them."], "whole_molecule": {"held_by": "10 bonds between its C and the face's Ru, 3 bonds between its Ru and the face's Ru and 1 bond between its O and the face's Ru", "shortest_distances_Å": {"its C to the face's Ru": 2.0, "its Ru to the face's Ru": 2.66, "its O to the face's Ru": 2.19}, "its_most_stretched_bond": "Ru–C, by 61%", "bader_charge_of_the_bound_molecule_e": -1.39, "binding_energy_eV": {"r²SCAN+rVV10": -4.17, "rev-vdW-DF2": -3.54, "optB88-vdW": -3.2, "spread": "0.97 eV (23%)"}, "vibrations": "calculated", "desorption": {"log10_prefactor_per_second_at_250_C": 18.9, "log10_rate_constant_per_second": {"r²SCAN+rVV10": [-32.3, -22.5, -15.8], "rev-vdW-DF2": [-24.7, -16.3, -10.7], "optB88-vdW": [-20.7, -13.1, -8.0], "spread": [11.6, 9.4, 7.8]}}}, "fastest_reaction_by_r²SCAN+rVV10_at_250_C": {"equation": "Ru(tmm)(CO)₃ → C₇H₅O₃Ru* + H*, by C–H scission", "doubts": ["Its top is the highest structure on the lowest way through all that DFT's search calculated, and may be no true saddle.", "Some of these results are doubtful; see the notes after them."], "sort": "scission of one of its C–H bonds", "lengths_at_its_top_Å": {"C–H, parting": 1.57}, "bader_charge_of_the_gas's_atoms_at_its_end_e": -1.74, "barrier_eV": {"r²SCAN+rVV10": 0.26, "rev-vdW-DF2": 0.26, "optB88-vdW": 0.31, "spread": "0.05 eV (19%)"}, "top_eV": {"r²SCAN+rVV10": -3.91, "rev-vdW-DF2": -3.27, "optB88-vdW": -2.89, "spread": "1.02 eV (26%)"}, "reaction_energy_eV": {"r²SCAN+rVV10": -4.55, "rev-vdW-DF2": -3.88, "optB88-vdW": -3.49, "spread": "1.06 eV (23%)"}, "vibrations": "calculated", "log10_prefactor_per_second_at_250_C": 13.1, "notes_on_the_results": {"doubts": ["An approximate top stands in for its transition state, so its rate is rough."]}}, "log10_rate_of_the_fastest_reaction_per_site_per_second": {"r²SCAN+rVV10": [4.2, 4.2, 4.1], "rev-vdW-DF2": [4.2, 4.2, 4.1], "optB88-vdW": [4.2, 4.2, 4.1], "spread": [0.0, 0.0, 0.0]}, "other_reactions": [{"equation": "Ru(tmm)(CO)₃ → Ru(tmm)(CO)₂* + CO*", "doubts": ["Some of these results are doubtful; see the notes after them."], "r²SCAN+rVV10": {"top_eV": -3.94, "reaction_energy_eV": -4.26}, "notes_on_the_results": {"doubts": ["At 250 °C its product mostly falls back.", "Its top has no imaginary vibration among the atoms that were moved, so it's very flat, or needs more of the face to move.", "Its reaction energy is that of a lower form of the product, to which no way was calculated."]}}], "notes_on_the_results": {"doubts": ["The bound molecule has a bond far longer than in the gas (Ru–C, by 61%), so it's only loosely called whole. Its binding, and the barriers that count from it, are those of a molecule that has already opened or partly come apart."]}}, "H-terminated cristobalite": {"cell": "1.63 nm², 104 atoms before the gas, 1×1 k-points and 540 eV", "whole_molecule": {"held_by": "no bond or hydrogen bond, going by distances", "shortest_distances_Å": {"its H to the face's H": 2.33}, "bader_charge_of_the_bound_molecule_e": -0.01, "binding_energy_eV": {"r²SCAN+rVV10": -0.43, "rev-vdW-DF2": -0.35, "optB88-vdW": -0.55, "HSE06-D3(BJ)": -0.5, "ωB97M-V": -0.47, "spread": "0.20 eV (47%)"}, "vibrations": "calculated", "desorption": {"log10_rate_constant_per_second": {"r²SCAN+rVV10": ["at once", "at once", "at once"], "rev-vdW-DF2": ["at once", "at once", "at once"], "optB88-vdW": [11.6, 12.6, "at once"], "HSE06-D3(BJ)": [12.3, "at once", "at once"], "ωB97M-V": [12.6, "at once", "at once"]}}}, "fastest_reaction_by_r²SCAN+rVV10_at_250_C": {"equation": "Ru(tmm)(CO)₃ → Ru(tmm)(CO)₂* + CO", "doubts": ["Some of these results are doubtful; see the notes after them."], "sort": "loss of its CO to the gas", "lengths_at_its_top_Å": {"Ru–C, parting": 3.09, "Ru–O, forming": 3.0}, "barrier_eV": {"r²SCAN+rVV10": 1.89, "rev-vdW-DF2": 1.9, "optB88-vdW": 1.79, "HSE06-D3(BJ)": 1.88, "ωB97M-V": 1.67, "spread": "0.23 eV (12%)"}, "top_eV": {"r²SCAN+rVV10": 1.47, "rev-vdW-DF2": 1.54, "optB88-vdW": 1.24, "HSE06-D3(BJ)": 1.38, "ωB97M-V": 1.2, "spread": "0.34 eV (23%)"}, "reaction_energy_with_the_by_product_in_the_gas_eV": {"r²SCAN+rVV10": 1.31, "rev-vdW-DF2": 1.35, "optB88-vdW": 1.11, "HSE06-D3(BJ)": 1.18, "ωB97M-V": 0.94, "spread": "0.41 eV (31%)"}, "vibrations": "calculated", "log10_prefactor_per_second_at_250_C": 13.8, "notes_on_the_results": {"doubts": ["Its saddle is that of one stage of the reaction, and wasn't joined to the reactants and the product, so a higher one may lie on the way."]}}, "log10_rate_of_the_fastest_reaction_per_site_per_second": {"r²SCAN+rVV10": [-17.4, -14.0, -11.6], "rev-vdW-DF2": [-18.4, -14.7, -12.2], "optB88-vdW": [-14.7, -11.7, -9.7], "HSE06-D3(BJ)": [-16.4, -13.1, -10.9], "ωB97M-V": [-14.3, -11.4, -9.4], "spread": [4.1, 3.3, 2.8]}, "other_reactions": [{"equation": "Si–H* + Ru(tmm)(CO)₃ → Si–Ru(CO)₃(tmm·H)*", "doubts": ["Some of these results are doubtful; see the notes after them."], "r²SCAN+rVV10": {"top_eV": 2.18, "reaction_energy_eV": -0.91}, "notes_on_the_results": {"doubts": ["Its reaction energy is that of a lower form of the product, to which no way was calculated."]}}]}}, "inhibitor_on_the_clean_surfaces": {"Ru(0001)": {"cell": "1.01 nm², 64 atoms before the gas, 3×3 k-points and 510 eV", "whole_molecule": {"held_by": "3 bonds between its C and the face's Ru and 1 bond between its N and the face's Ru", "shortest_distances_Å": {"its C to the face's Ru": 2.15, "its N to the face's Ru": 2.21}, "its_most_stretched_bond": "C–C, by 4%", "bader_charge_of_the_bound_molecule_e": -0.29, "binding_energy_eV": {"r²SCAN+rVV10": -3.48, "rev-vdW-DF2": -3.03, "optB88-vdW": -2.75, "spread": "0.73 eV (21%)"}, "vibrations": "calculated", "desorption": {"log10_prefactor_per_second_at_250_C": 19.0, "log10_rate_constant_per_second": {"r²SCAN+rVV10": [-22.2, -14.3, -8.9], "rev-vdW-DF2": [-16.8, -10.0, -5.3], "optB88-vdW": [-13.5, -7.2, -3.0], "spread": [8.7, 7.1, 5.9]}}}, "fastest_reaction_by_r²SCAN+rVV10_at_250_C": {"equation": "aniline → NHPh* + H*, by N–H scission", "doubts": ["Some of these results are doubtful; see the notes after them."], "sort": "scission of its N–H bond", "lengths_at_its_top_Å": {"N–H, parting": 1.45}, "bader_charge_of_the_gas's_atoms_at_its_end_e": -1.01, "barrier_eV": {"r²SCAN+rVV10": 0.95, "rev-vdW-DF2": 0.91, "optB88-vdW": 0.94, "spread": "0.04 eV (4%)"}, "top_eV": {"r²SCAN+rVV10": -2.53, "rev-vdW-DF2": -2.12, "optB88-vdW": -1.8, "spread": "0.73 eV (29%)"}, "reaction_energy_eV": {"r²SCAN+rVV10": -3.47, "rev-vdW-DF2": -3.03, "optB88-vdW": -2.73, "spread": "0.74 eV (21%)"}, "vibrations": "calculated and estimated", "log10_prefactor_per_second_at_250_C": 13.3, "notes_on_the_results": {"doubts": ["By r²SCAN+rVV10 at 250 °C its H could return within a second, so its rate holds only if that H is carried off.", "Its reaction energy is that of a lower form of the product, to which no way was calculated."]}}, "log10_rate_of_the_fastest_reaction_per_site_per_second": {"r²SCAN+rVV10": [4.1, 5.3, 5.3], "rev-vdW-DF2": [4.6, 5.3, 5.3], "optB88-vdW": [4.2, 5.3, 5.3], "spread": [0.5, 0.0, 0.0]}, "other_reactions": [{"equation": "aniline → C₆H₆N* + H*, by C–H scission", "r²SCAN+rVV10": {"top_eV": -2.55, "reaction_energy_eV": -3.14}}]}, "H-terminated cristobalite": {"cell": "1.63 nm², 104 atoms before the gas, 1×1 k-points and 540 eV", "whole_molecule": {"held_by": "1 hydrogen bond between its H and the face's O", "shortest_distances_Å": {"its H to the face's O": 2.25}, "bader_charge_of_the_bound_molecule_e": 0.02, "binding_energy_eV": {"r²SCAN+rVV10": -0.46, "rev-vdW-DF2": -0.42, "optB88-vdW": -0.58, "HSE06-D3(BJ)": -0.55, "ωB97M-V": -0.51, "spread": "0.16 eV (35%)"}, "vibrations": "calculated", "desorption": {"log10_rate_constant_per_second": {"r²SCAN+rVV10": [12.5, "at once", "at once"], "rev-vdW-DF2": [12.9, "at once", "at once"], "optB88-vdW": [11.0, 12.1, 12.8], "HSE06-D3(BJ)": [11.3, 12.3, 13.0], "ωB97M-V": [11.8, 12.7, "at once"], "spread": [1.9, null, null]}}}, "fastest_reaction_by_r²SCAN+rVV10_at_250_C": {"equation": "Si–H* + aniline → Si–NHPh* + H₂", "sort": "coupling of its N–H with the face's Si–H, which frees H₂", "lengths_at_its_top_Å": {"Si–H, parting": 1.79, "N–H, parting": 1.22, "H–H, forming": 1.11, "N–Si, forming": 1.89}, "barrier_eV": {"r²SCAN+rVV10": 1.87, "rev-vdW-DF2": 1.89, "optB88-vdW": 1.95, "HSE06-D3(BJ)": 1.94, "ωB97M-V": 2.02, "spread": "0.15 eV (8%)"}, "top_eV": {"r²SCAN+rVV10": 1.42, "rev-vdW-DF2": 1.47, "optB88-vdW": 1.37, "HSE06-D3(BJ)": 1.39, "ωB97M-V": 1.51, "spread": "0.14 eV (10%)"}, "reaction_energy_with_the_by_product_in_the_gas_eV": {"r²SCAN+rVV10": -0.75, "rev-vdW-DF2": -0.67, "optB88-vdW": -0.82, "HSE06-D3(BJ)": -0.75, "ωB97M-V": -0.78, "spread": "0.15 eV (20%)"}, "desorption_barrier_of_the_by_product_eV": {"r²SCAN+rVV10": 0.05, "rev-vdW-DF2": 0.06, "optB88-vdW": 0.08, "HSE06-D3(BJ)": 0.07, "ωB97M-V": 0.06, "spread": "0.03 eV"}, "vibrations": "calculated", "log10_prefactor_per_second_at_250_C": 11.9}, "log10_rate_of_the_fastest_reaction_per_site_per_second": {"r²SCAN+rVV10": [-15.8, -12.7, -10.6], "rev-vdW-DF2": [-16.5, -13.2, -11.0], "optB88-vdW": [-15.3, -12.3, -10.2], "HSE06-D3(BJ)": [-15.5, -12.5, -10.4], "ωB97M-V": [-16.9, -13.6, -11.3], "spread": [1.6, 1.3, 1.1]}, "other_reactions": [{"equation": "aniline → NHPh* + H*, by N–H scission, opening one of the face's Si–O bonds", "r²SCAN+rVV10": {"top_eV": 1.47, "reaction_energy_eV": 0.93}, "notes_on_the_results": {"doubts": ["At 250 °C its product mostly falls back."]}}]}}, "inhibitor_layers": {"Ru(0001)": {"form": "a layer of C₆H₆N from aniline, held by N–Ru and C–Ru bonds (aniline → C₆H₆N* + ½ H₂)", "molecules_in_the_cell": 3, "molecules_per_nm2": 1.9, "height_Å": 2.6, "bonds_to_the_face": {"N–Ru": {"for_each_molecule": 1.0, "mean_Å": 2.14}, "C–Ru": {"for_each_molecule": 4.7, "mean_Å": 2.28}}, "share_of_the_face_hidden_from_above": 0.74, "widest_opening_from_above_Å": 3.6, "widest_opening_with_one_missing_Å": 6.8, "energy_of_adding_the_first_eV": {"r²SCAN+rVV10": -2.85, "rev-vdW-DF2": -2.47, "optB88-vdW": -2.26, "spread": "0.59 eV (21%)"}, "loss_by_H₂": {"equation": "C₆H₆N* + H₂ → aniline + H*", "doubts": ["Some of these results are doubtful; see the notes after them."], "top_eV": {"rev-vdW-DF2": -0.07, "optB88-vdW": 0.04}, "note": "In r²SCAN+rVV10 its top is crossed far faster than this, and the rate is set by the escape of what leaves.", "reaction_energy_with_the_by_product_adsorbed_eV": {"rev-vdW-DF2": -0.86, "optB88-vdW": -0.77}, "reaction_energy_with_the_by_product_in_the_gas_eV": {"r²SCAN+rVV10": 1.84, "rev-vdW-DF2": 1.58, "optB88-vdW": 1.45, "spread": "0.39 eV (21%)"}, "vibrations": "calculated", "log10_rate_per_molecule_per_second": {"r²SCAN+rVV10": [-14.5, -9.3, -6.3], "rev-vdW-DF2": [-10.7, -6.8, -4.2], "optB88-vdW": [-9.2, -5.6, -3.2], "spread": [5.3, 3.7, 3.1]}, "notes_on_the_results": {"doubts": ["The layer is crowded, in that its weakest molecule gains 0.5 eV less than a lone one in r²SCAN+rVV10. Any one molecule's loss can relieve that, so a fast loss may only thin the layer."]}}}, "H-terminated cristobalite": {"no_layer": "No layer was built, since by r²SCAN+rVV10 the whole molecule leaves within a second even at 100 °C, and no reaction that was found would leave a lasting product within an hour at 1 kPa and up to 400 °C."}}, "precursor_on_a_full_layer": {"Ru(0001)": {"cell": "1.57 nm², with 139 atoms in the slab and its layer, 2×2 k-points and a cutoff of 540 eV", "not_searched": ["No further reaction was searched, since in the learned potential the precursor reacts freely with the face itself."], "whole_molecule": {"held_by": "bonding of its C to the face's Ru, bonding of its Ru to the face's Ru, bonding of its O to the face's Ru and hydrogen bonding of its O to an inhibitor's H", "shortest_distances_Å": {"its C to the face's Ru": 1.94}, "height_of_its_Ru_above_the_undisturbed_layer's_highest_heavy_atom_Å": 0.1, "bader_charge_of_the_bound_molecule_e": -1.5, "binding_energy_eV": {"r²SCAN+rVV10": -3.82, "rev-vdW-DF2": -3.33, "optB88-vdW": -3.19, "spread": "0.63 eV (16%)"}, "vibrations": "estimated", "desorption": {"log10_prefactor_per_second_at_250_C": 20.4, "log10_rate_constant_per_second": {"r²SCAN+rVV10": [-24.7, -16.1, -10.2], "rev-vdW-DF2": [-18.9, -11.3, -6.3], "optB88-vdW": [-17.1, -9.9, -5.1], "spread": [7.6, 6.2, 5.1]}}}, "fastest_reaction_by_r²SCAN+rVV10_at_250_C": {"equation": "Ru(tmm)(CO)₃ → Ru(tmm)(CO)₂* + CO*", "doubts": ["Some of these results are doubtful; see the notes after them."], "sort": "scission of its Ru–CO bond", "lengths_at_its_top_Å": {"Ru–C, parting": 2.75}, "barrier_eV": {"r²SCAN+rVV10": 0.11, "rev-vdW-DF2": 0.12, "optB88-vdW": 0.13, "spread": "0.02 eV (18%)"}, "top_eV": {"r²SCAN+rVV10": -3.72, "rev-vdW-DF2": -3.21, "optB88-vdW": -3.06, "spread": "0.66 eV (18%)"}, "reaction_energy_eV": {"r²SCAN+rVV10": -4.05, "rev-vdW-DF2": -3.57, "optB88-vdW": -3.37, "spread": "0.68 eV (17%)"}, "vibrations": "estimated", "log10_prefactor_per_second_at_250_C": 12.9, "notes_on_the_results": {"doubts": ["By r²SCAN+rVV10 at 250 °C its product mostly falls back, so its rate rests on the assumed further step, and would be higher if that is quicker."]}}, "log10_rate_of_the_fastest_reaction_per_site_per_second": {"r²SCAN+rVV10": [2.9, 2.4, 2.0], "rev-vdW-DF2": [2.9, 2.4, 2.1], "optB88-vdW": [2.3, 1.9, 1.6], "spread": [0.6, 0.5, 0.5]}}}, "precursor_on_a_layer_with_one_molecule_missing": {"Ru(0001)": {"cell": "1.57 nm², with 126 atoms in the slab and its layer, 2×2 k-points and a cutoff of 540 eV", "not_searched": ["No further reaction was searched, since in the learned potential the precursor reacts freely with the face itself."], "whole_molecule": {"held_by": "bonding of its C to the face's Ru, bonding of its Ru to the face's Ru and bonding of its O to the face's Ru", "shortest_distances_Å": {"its C to the face's Ru": 1.94}, "height_of_its_Ru_above_the_undisturbed_layer's_highest_heavy_atom_Å": 0.1, "bader_charge_of_the_bound_molecule_e": -1.24, "binding_energy_eV": {"r²SCAN+rVV10": -4.12, "rev-vdW-DF2": -3.48, "optB88-vdW": -3.31, "spread": "0.81 eV (20%)"}, "vibrations": "estimated", "desorption": {"log10_prefactor_per_second_at_250_C": 18.9, "log10_rate_constant_per_second": {"r²SCAN+rVV10": [-30.0, -20.6, -14.3], "rev-vdW-DF2": [-22.3, -14.4, -9.1], "optB88-vdW": [-20.3, -12.8, -7.7], "spread": [9.7, 7.8, 6.6]}}}, "fastest_reaction_by_r²SCAN+rVV10_at_250_C": {"equation": "Ru(tmm)(CO)₃ → Ru(tmm)(CO)₂* + CO*", "doubts": ["Some of these results are doubtful; see the notes after them."], "sort": "scission of its Ru–CO bond", "lengths_at_its_top_Å": {"Ru–C, parting": 2.36}, "barrier_eV": {"r²SCAN+rVV10": 0.18, "rev-vdW-DF2": 0.15, "optB88-vdW": 0.12, "spread": "0.06 eV (33%)"}, "top_eV": {"r²SCAN+rVV10": -3.94, "rev-vdW-DF2": -3.33, "optB88-vdW": -3.19, "spread": "0.75 eV (19%)"}, "reaction_energy_eV": {"r²SCAN+rVV10": -4.14, "rev-vdW-DF2": -3.57, "optB88-vdW": -3.38, "spread": "0.76 eV (18%)"}, "vibrations": "estimated", "log10_prefactor_per_second_at_250_C": 12.9, "notes_on_the_results": {"doubts": ["By r²SCAN+rVV10 at 250 °C its product mostly falls back, so its rate rests on the assumed further step, and would be higher if that is quicker, as when its parts move apart on the metal or one of them desorbs."]}}, "log10_rate_of_the_fastest_reaction_per_site_per_second": {"r²SCAN+rVV10": [0.5, 0.4, 0.4], "rev-vdW-DF2": [1.3, 1.1, 1.0], "optB88-vdW": [1.1, 0.9, 0.8], "spread": [0.8, 0.7, 0.6]}}}, "comparison": {"about": "These are calculated steps on ideal slabs, and no forecast of whether or where a film grows, even where the methods agree. A rule that we built on such steps called 22 of 50 published cases of selective deposition rightly (44%), where always saying “no selectivity” gets 25. What follows comes from the same states as the rates above. The precursor's uptake is how often an empty site gains it for at least a second. Where the bound molecule stays that long, every collision is assumed to count, less any that a calculated saddle before that state turns back. Otherwise it's the collisions times the chance of its likeliest reaction that leaves its central atom there. It has a range where a product can fall back or carry that atom off, or where the whole molecule, if it ignored its neighbours, would fill most sites but leaves within a second, as the further step that uses that state up takes a second or no time. Where r²SCAN+rVV10 has a by-product leave within that second, its calculated exit is the further step, and gives no range. By our own criterion the inhibitor stays where a lone molecule takes the layer's form within 100 s at 100 Pa, and then can't return to the gas within a second. A form that loses an H to a metal, or an acidic one to a bare metallic nitride's N or a metal's adsorbed O (whose hop to the metal is assumed), stays instead unless it's over 0.2 eV uphill in free energy, with that H adsorbed or gone as H₂ at 0.1 Pa, and always where we lack the H's energy. The layer is then taken to be complete, unless heat removes one of its molecules, or takes one over the top of a scission on a metal (other than a β hydrogen's), within a second, which may only thin it, and the precursor then has no rate. Nor has it where a form that wouldn't last crosses such a top, or loses one of two fragments other than H, sooner than it returns to the gas. Otherwise, where no form stays the surface is taken to be clean, though a few molecules may still break there, and where only another form does, whose layer wasn't calculated, the precursor has no rate. A layer is full by our own cut-off on what a further molecule gains, and a missing molecule's site is as it was before the inhibitor came. Further bonds, cross-links and reactions of a molecule's leftover ligands are left out, and only a few sorts of loss were searched. A form that has given off a by-product is assumed not to return, though on a hydroxylated oxide it might, by taking a neighbouring OH's proton.", "the_inhibitor's_fate": {"Ru(0001)": {"note": "These leave out its decomposition, which has no calculated rate.", "r²SCAN+rVV10": ["stays unless it decomposes", "stays unless it decomposes", "stays unless it decomposes"], "rev-vdW-DF2": ["stays unless it decomposes", "stays unless it decomposes", "stays unless it decomposes"], "optB88-vdW": ["stays unless it decomposes", "stays unless it decomposes", "stays unless it decomposes"]}, "H-terminated cristobalite": {"r²SCAN+rVV10": ["reacts too slowly to stay", "reacts too slowly to stay", "reacts too slowly to stay"], "rev-vdW-DF2": ["reacts too slowly to stay", "reacts too slowly to stay", "reacts too slowly to stay"], "optB88-vdW": ["reacts too slowly to stay", "reacts too slowly to stay", "reacts too slowly to stay"], "HSE06-D3(BJ)": ["reacts too slowly to stay", "reacts too slowly to stay", "reacts too slowly to stay"], "ωB97M-V": ["reacts too slowly to stay", "reacts too slowly to stay", "reacts too slowly to stay"]}}, "log10_of_the_precursor's_uptake_on_Ru(0001)_over_that_on_H-terminated cristobalite": {"without the inhibitor": {"r²SCAN+rVV10": [21.7, 18.1, 15.7], "rev-vdW-DF2": [22.6, 18.9, 16.3], "optB88-vdW": [18.9, 15.9, 13.8], "spread": [3.7, 3.0, 2.5]}}, "at_250_C": {"the inhibitor": "By r²SCAN+rVV10, on Ru(0001) the inhibitor stays unless it decomposes, and on H-terminated cristobalite it reacts too slowly to stay. On Ru(0001) one more molecule would still lower the free energy, by about 0.2 eV, so a real layer may be denser, and may block better. On Ru(0001) no rate is given for the layer's loss by heat. The film's own surface is like Ru(0001), so in this model further doses of the inhibitor would fare on the film as they do there.", "without the inhibitor": "By r²SCAN+rVV10, on Ru(0001) the precursor binds by 4.2 eV and stays, and is assumed to be taken up at every collision, which is an upper limit, as any barrier on its way in is left out. On Ru(0001) its bound state already has a bond far longer than in the gas, and so is partly reacted. On H-terminated cristobalite the precursor is taken up by reacting (Ru(tmm)(CO)₃ → Ru(tmm)(CO)₂* + CO), at under 10^-10 s⁻¹. On H-terminated cristobalite part of that reaction's way has no calculated top, so the rate may be too high. Its calculated uptake is at least tenfold faster on Ru(0001) by all 3 methods."}}, "run_times": {"about": "Measured hours of all the calculations that this pair draws on, most of which other records share. A card is a GPU.", "programs": ["dft", "dft", "PET-MAD-S 1.6.0", "simple-dftd3 1.7"], "r²SCAN+rVV10": {"core_hours": 1103.26}, "rev-vdW-DF2": {"core_hours": 142.22}, "optB88-vdW": {"core_hours": 151.36}, "HSE06-D3(BJ)": {"core_hours": 32.02}, "ωB97M-V": {"core_hours": 64.88, "card_hours": 0.01}, "searches, and other runs": {"core_hours": 375.43, "card_hours": 0.19}}}